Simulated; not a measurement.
{"formula": "SrTeS2", "space_group": "C2/c", "property": "Seebeck coefficient against doping and temperature", "of": {"carriers": "holes"}, "method": {"name": "Boltzmann equation at a constant relaxation time, on r²SCAN's bands with spin–orbit coupling and without rVV10", "program": "The DFT code and BoltzTraP2 26.3.1", "known_error": "In our tests on 18 doped crystals with gaps under 1 eV in r²SCAN, it missed 76 measured coefficients by 24 μV/K in the median, and nine in ten by under 100."}, "notes": ["BoltzTraP2 interpolated the bands from 495 k-points that symmetry leaves distinct, and misses further points near the edges by about 1 meV.", "Each mass is that of one parabolic band with as many holes and the same conductivity or Seebeck coefficient. Those are of the holes alone, and count the undoped crystal's own among them.", "The values without an axis are for grains of all orientations side by side. In so low a symmetry the axes are the conductivity's principal ones, which are found anew at each doping and temperature.", "While one sign of carrier conducts, the coefficient depends on how the relaxation time changes with energy, and not on its length. The second set of values has scattering in proportion to the density of states, which in doped crystals missed measurements by more, nearly always falling short, and sometimes had the wrong sign.", "Doping only moves the Fermi level in the static crystal's bands, which is crude at 10²¹ per cm³. Phonon drag and polarons are left out, and whether the crystal can be so doped or so heated isn't calculated.", "The remaining notes are on the crystal's structure and ground state.", "Without spin–orbit coupling, a narrow gap in r²SCAN+rVV10 of a compound of Sb, Te, Hg or Tl can be too wide as well as too narrow."], "caution": "Some of these results are doubtful; see the notes after them.", "structure": {"cell": {"a": 8.267, "b": 7.835, "c": 7.735, "beta": 116.31}, "sites": [["Sr", "4e", 0, 0.1553, 0.25], ["Te", "4e", 0, 0.6555, 0.25], ["S", "8f", 0.2536, 0.0473, 0.6568]], "relaxed_in": "r²SCAN+rVV10", "starting_structure": "a calculated one from the Alexandria database"}, "values": {"net_doping_per_cm3": [1e+18, 1e+19, 1e+20, 1e+21], "seebeck_coefficient_microvolt_per_K": {"300 K": [708, 510, 313, 123], "600 K": [758, 566, 368, 169], "900 K": [-214, 510, 394, 195]}, "seebeck_coefficient_with_scattering_by_density_of_states_microvolt_per_K": {"300 K": [650, 453, 260, 97], "600 K": [617, 540, 343, 154], "900 K": [-524, -16, 373, 190]}, "seebeck_coefficient_by_axis_microvolt_per_K": {"best conducting": {"300 K": [706, 508, 311, 120], "600 K": [753, 562, 363, 164], "900 K": [-205, 506, 388, 188]}, "second": {"300 K": [709, 510, 314, 123], "600 K": [756, 564, 366, 166], "900 K": [-242, 501, 391, 192]}, "third": {"300 K": [718, 521, 327, 161], "600 K": [810, 618, 421, 228], "900 K": [-68, 582, 446, 246]}}, "conductivity_over_relaxation_time_1e18_per_ohm_m_s": {"300 K": [0.019, 0.19, 1.9, 16], "600 K": [0.014, 0.14, 1.4, 12], "900 K": [0.059, 0.12, 1.1, 10]}, "conductivity_over_relaxation_time_by_axis_1e18_per_ohm_m_s": {"best conducting": {"300 K": [0.029, 0.29, 2.8, 25], "600 K": [0.021, 0.21, 2.1, 18], "900 K": [0.084, 0.17, 1.6, 14]}, "second": {"300 K": [0.025, 0.25, 2.5, 22], "600 K": [0.019, 0.19, 1.8, 17], "900 K": [0.082, 0.16, 1.4, 13]}, "third": {"300 K": [0.0025, 0.025, 0.25, 2.3], "600 K": [0.0025, 0.025, 0.25, 2.5], "900 K": [0.011, 0.026, 0.25, 2.5]}}, "undoped_seebeck_coefficient_microvolt_per_K": {"600 K": -494, "900 K": -395}, "undoped_seebeck_coefficient_with_scattering_by_density_of_states_microvolt_per_K": {"600 K": -762, "900 K": -512}, "undoped_seebeck_coefficient_by_axis_microvolt_per_K": {"best conducting": {"600 K": -479, "900 K": -388}, "second": {"600 K": -510, "900 K": -416}, "third": {"600 K": -490, "900 K": -286}}, "undoped_conductivity_over_relaxation_time_1e18_per_ohm_m_s": {"600 K": 0.0022, "900 K": 0.074}, "undoped_conductivity_over_relaxation_time_by_axis_1e18_per_ohm_m_s": {"best conducting": {"600 K": 0.0031, "900 K": 0.1}, "second": {"600 K": 0.003, "900 K": 0.1}, "third": {"600 K": 0.00039, "900 K": 0.013}}, "undoped_carriers_of_each_sign_per_cm3": {"600 K": 2.9e+16, "900 K": 1.1e+18}, "fermi_level_below_the_valence_band_top_eV": {"300 K": [-0.15, -0.09, -0.03, 0.05], "600 K": [-0.36, -0.24, -0.12, 0.02], "900 K": [-0.54, -0.4, -0.22, -0.03]}, "conductivity_mass_in_electron_masses": {"300 K": [1.5, 1.5, 1.5, 1.7], "600 K": [2.0, 2.0, 2.0, 2.3], "900 K": [2.6, 2.6, 2.6, 2.8]}, "seebeck_mass_in_electron_masses": {"300 K": [5.3, 5.3, 5.2, 4.7], "600 K": [4.1, 4.1, 4.0, 3.6], "900 K": [3.4, 3.4, 3.3, 3.1]}, "highest_power_factor_over_relaxation_time_1e10_W_per_m_K2_s": {"300 K": 28, "600 K": 36, "900 K": 38}, "doping_at_that_power_factor_per_cm3": {"300 K": 5e+20, "600 K": 8e+20, "900 K": 1e+21}, "seebeck_coefficient_at_that_power_factor_microvolt_per_K": {"300 K": 176, "600 K": 189, "900 K": 195}, "gap_of_these_bands_eV": 0.93}, "ground_state": {"method": "r²SCAN+rVV10", "program": "dft", "energy_above_hull_meV_per_atom": 67, "magnetic_order": "none"}, "notes_on_the_results": {"notes": ["The undoped crystal's own electrons and holes change the coefficient by 10 μV/K or more up to 10¹⁹ per cm³ at 900 K, and the second set's often at heavier doping and lower temperature too. Those values, of which some even have their sign reversed, hang on the gap, and on giving electrons and holes the same relaxation time. r²SCAN usually makes a gap too narrow. HSE06 gives these bands a gap of 1.45 eV.", "The bands have a gap of 0.93 eV, against a gap of 0.91 eV without spin–orbit coupling.", "Within 0.3 eV of their top, the valence bands have maxima at the zone-boundary point k = (0.5, 0.5, −0.5) (2 valleys), at a point near k = (0.94, 0, −0.62) (2 valleys, 0.02 eV lower), at Γ (one valley, 0.07 eV lower) and at the zone-boundary point k = (0.5, 0.5, −0.5) (2 valleys, 0.16 eV lower). Here k is in the reciprocal axes of the conventional cell. Valleys with a barrier of under 15 meV between them count as one.", "The undoped values hang on the gap, and the coefficient above all on the assumption that electrons and holes have the same relaxation time. At 600 K they hold only for a perfect crystal, since a real one's defects can outnumber so few carriers. At 300 K the gap is too wide for the sums to give them.", "The highest power factor is sought among the dopings of 10¹⁷ to 10²¹ per cm³ that give the coefficient the carriers' own sign, and leave the Fermi level within 0.5 eV of the gap. At 900 K it is still rising at one of those limits."]}, "run_times": {"this_property": ["r²SCAN single point, 2 runs (8 atoms): 11 s (45 k-points) and 17 s (192 k-points) on 4 vCPUs (AMD EPYC).", "r²SCAN single point with band energies (8 atoms, 128 k-points, bands at 150 k-points): 14 s on 16 vCPUs (AMD EPYC).", "r²SCAN single point with band energies, 3 runs (8 atoms, 128 k-points): from 12 s (bands at 15 k-points) to 15 s (bands at 41 k-points) on 4 vCPUs (AMD EPYC), summing to 41 s.", "r²SCAN+SOC single point with band energies, 4 runs (8 atoms, 100 k-points): from 14 s (bands at 5 k-points) to 53 s (bands at 268 k-points) on 16 vCPUs (Intel Xeon), summing to 2.2 min.", "BoltzTraP2, band interpolation and Boltzmann transport (8 atoms, 7 bands, 495 irreducible k-points): 14 s on 4 vCPUs (AMD EPYC).", "BoltzTraP2, band interpolation and search for valleys (8 atoms, 7 bands, 495 irreducible k-points): 13 s on 4 vCPUs (AMD EPYC).", "Together these used 46 vCPU-minutes."]}}